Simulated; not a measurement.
{"formula": "Y2Sc3Ru2", "space_group": "C2/m", "property": "optical response and colour of a metal", "method": {"name": "r²SCAN", "program": "dft", "known_error": "In our tests on 21 metals, its reflectance near 633 nm missed the measured one by 4 percentage points in the median, but by 19 to 28 in copper, TiN and AuAl₂, and in an earlier test by 38 in VN."}, "notes": ["The spectrum is that of independent particles, without local fields or spin–orbit coupling. The free electrons' damping isn't calculated, but taken as 0.1 eV. The transitions between bands are smeared by 0.1 eV, and their lifetimes, which would smooth peaks and dips, are left out.", "A reflectance is a flat surface's at normal incidence, and the colour is that of its mirror reflection in daylight. They and ε are means over polarisations. The film is free-standing and has that mean ε, and the sunlight is AM1.5G. The sphere is far smaller than the wavelength, and a value for a range is a mean over photon energy. The dip is the lowest clear local minimum from 390 to 750 nm, and its place is only rough.", "The lowest plasmon is taken as the first energy at which ε₁ rises through zero with an ε₂ under 2, or under 5 if that zero is sharp. The strongest peak of energy loss can lie far higher. Over 8 eV ε₁ often grazes zero, so the plasmon can be many eV wide, and another zero could have counted. Its energy hasn't been tested against measurement."], "structure": {"cell": {"a": 11.123, "b": 3.874, "c": 8.092, "beta": 114.54}, "sites": [["Y", "4i", 0.3435, 0, 0.2041], ["Sc", "2a", 0, 0, 0], ["Sc", "4i", 0.1283, 0, 0.4274], ["Ru", "4i", 0.3427, 0, 0.7808]], "relaxed_in": "r²SCAN", "starting_structure": "a calculated one from the Alexandria database"}, "values": {"unscreened_plasma_energy_of_free_electrons_eV": 2.43, "least_unscreened_plasma_energy_over_polarisations_eV": 2.06, "polarisation_of_plasmon_and_onset": "in the direction in which the crystal conducts best", "lowest_plasmon_eV": 9.82, "interband_onset_eV": null, "reflectance_percent": {"450 nm": 54, "550 nm": 53, "633 nm": 51, "650 nm": 51}, "permittivity_at_633_nm": {"ε1": 3.5, "ε2": 21}, "dip_in_reflectance": {"wavelength_nm": 720, "reflectance_percent": 50}, "interband_ε2": {"0.5 eV": 62, "0.75 eV": 44, "1 eV": 33, "1.25 eV": 26, "1.5 eV": 22, "2 eV": 21, "3 eV": 17, "5 eV": 6.0}, "colour_CIELAB": {"L*": 78, "a*": -1, "b*": -1, "C*": 2}, "sunlight_absorbed_by_an_opaque_piece_percent": 44, "daylight_through_a_10_nm_film_percent": 21, "width_of_hyperbolic_range_eV": 0.0, "absorption_of_a_small_sphere_in_water_um2_per_um3": {"400 to 700 nm": 13, "700 to 1350 nm": 5.7}, "mean_interband_ε2_from_800_to_2500_nm": 35}, "ground_state": {"method": "r²SCAN", "program": "dft", "energy_above_hull_meV_per_atom": 52, "magnetic_order": "none"}, "notes_on_the_results": {"notes": ["The free electrons' plasma energy is 2.43 eV (2.7 at 5° from c, 2.5 along b and 2.1 nearly perpendicular to the bc plane). The plasmon is given for light polarised in the direction in which the crystal conducts best. That polarisation's ε₁ first rises through zero at 0.86 eV, but with an ε₂ of 27 that is too damped to count as a plasmon. The lowest zero that is sharp, or has little loss, is the plasmon at 9.82 eV.", "For light polarised in the direction in which the crystal conducts best, the ε₂ of the transitions between bands is already over 1 at 0.3 eV, the lowest energy that is looked at, so no onset is given. A clear window, in which it stays under 1 just above the plasmon, is looked for only where the plasmon lies under 5 eV.", "At 633 nm, by axis, ε is 1.4 + 27i at 44° from c, 3.4 + 19i along b and 5.7 + 16i at 20° from a. Depending on the polarisation, the reflectance runs from 46 to 58%, a contrast of 12 points.", "The absorption of a small sphere of it in water has no strong, clear peak between 0.5 and 5 eV, but rises to 88 μm² per μm³ by 5 eV. The sphere's plasmon needs ε₁ near −3.5 and a small ε₂.", "From 0.85 eV to 1.61 eV, ε₁ is negative for one polarisation and positive for another, and that is the widest of several such stretches. But to count as hyperbolic it has to be larger in size than ε₂ in both, and no such range is 0.05 eV wide. Within that stretch it comes nearest at 0.95 eV, where ε is −6.7 + 40i along b and 4.9 + 28i perpendicular to the ab plane."]}, "run_times": {"this_property": ["r²SCAN single point with independent-particle optics (7 atoms, 432 k-points, 125 bands, k·p interpolation between the k-points): 90 s on 4 vCPUs (AMD EPYC)."]}}